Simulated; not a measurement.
{"formula": "Rb2V4O9", "space_group": "P4_2/m", "property": "phonon spectrum", "method": {"name": "harmonic phonons by finite displacements in r²SCAN+U", "program": "Our DFT code for the forces and phonopy 4.13 for the interpolation, with our own scripts for the force constants and sums", "known_error": "In our tests of r²SCAN, 11 of 136 crystals with a measured structure had an imaginary mode, and in 7 crystals whose lowest mode was at 20i to 73i cm⁻¹, VASP's lay within 9 cm⁻¹ of it."}, "notes": ["The force constants are from frozen waves at 6 distinct wavevectors, on a superlattice that is at least 11 Å across.", "The LO–TO splitting is from Born charges and ε∞ found by perturbation theory in our DFT code with PBEsol+U, on the crystal as relaxed in PBEsol+U, with a U of 2.4 eV on V, so the longitudinal modes and the highest frequency are less sure than the rest.", "The zone's boundary is listed only where a wave doubles the cell.", "The dispersion's lines are in the reciprocal axes of the conventional cell, and run from Γ up to the wave that doubles the primitive cell. A point with * is interpolated, which is least sure for the lowest branches, and can make a real mode imaginary. At ζ = 0 the longitudinal modes have their shift for that direction. A mode with * that lies below the lowest calculated one may be the interpolation's own error.", "A negative frequency is an imaginary one.", "The remaining notes are on the crystal's structure and ground state.", "r²SCAN+U can choose the wrong magnetic order, or give one to a crystal that really has none.", "A U can give moments to a compound with one d electron that really has none, as it does the metal SrVO₃, and VO₂, whose ions really pair."], "caution": "Some of these results are doubtful; see the notes after them.", "structure": {"cell": {"a": 5.657, "c": 14.894}, "sites": [["Rb", "4j", 0.2465, 0.2692, 0], ["V", "8k", 0.1457, 0.2881, 0.3008], ["O", "2e", 0, 0, 0.25], ["O", "8k", 0.1878, 0.6231, 0.2869], ["O", "8k", 0.2275, 0.7749, 0.0967]], "relaxed_in": "r²SCAN+U (U = 1 eV on V)", "starting_structure": "a calculated one from the Materials Project"}, "values": {"has_imaginary_modes": null, "highest_frequency_cm-1": 1026, "optical_frequencies_at_gamma_cm-1": [10, 10, 42, 42, 52, 52, 53, 53, 67, 72, 73, 73, 76, 82, 88, 98, 98, 120, 120, 121, 133, 138, 146, 168, 168, 178, 178, 178, 189, 191, 199, 236, 236, 242, 242, 244, 252, 277, 277, 282, 282, 302, 302, 303, 304, 342, 344, 351, 354, 391, 394, 406, 406, 407, 407, 426, 426, 500, 501, 501, 503, 506, 506, 506, 506, 523, 524, 578, 578, 578, 578, 649, 649, 720, 720, 722, 723, 723, 735, 932, 932, 946, 959, 959, 1010, 1016, 1026], "frequencies_at_zone_boundary_cm-1": {"Z": [-7, -7, 13, 13, 45, 45, 45, 45, 48, 48, 54, 54, 72, 72, 74, 74, 100, 100, 104, 104, 117, 117, 126, 126, 142, 142, 170, 170, 176, 176, 184, 184, 195, 195, 237, 237, 241, 241, 248, 248, 278, 278, 281, 281, 302, 302, 303, 303, 343, 343, 353, 353, 393, 393, 406, 406, 407, 407, 426, 426, 501, 501, 502, 502, 506, 506, 506, 506, 524, 524, 578, 578, 578, 578, 649, 649, 720, 720, 723, 723, 735, 735, 932, 932, 959, 959, 1012, 1012, 1024, 1024], "M": [34, 35, 35, 38, 38, 46, 55, 55, 56, 68, 76, 78, 79, 79, 81, 81, 85, 91, 109, 109, 119, 129, 158, 158, 161, 162, 171, 171, 171, 173, 186, 196, 200, 200, 215, 218, 224, 224, 230, 236, 274, 282, 290, 292, 292, 295, 295, 296, 313, 313, 317, 317, 403, 405, 413, 413, 418, 418, 452, 456, 464, 467, 490, 490, 499, 499, 500, 500, 596, 598, 598, 598, 600, 600, 652, 653, 735, 735, 742, 742, 742, 752, 937, 946, 952, 952, 968, 971, 977, 977], "X": [35, 42, 48, 54, 55, 55, 56, 58, 58, 62, 63, 64, 66, 69, 77, 80, 87, 90, 92, 108, 114, 126, 127, 136, 164, 165, 175, 177, 179, 185, 188, 193, 193, 196, 204, 206, 214, 220, 220, 234, 272, 275, 290, 293, 306, 308, 326, 331, 340, 341, 344, 345, 372, 376, 376, 379, 435, 437, 442, 444, 461, 463, 485, 487, 502, 504, 545, 546, 547, 548, 568, 568, 639, 647, 687, 688, 691, 693, 720, 743, 749, 757, 937, 939, 951, 966, 975, 977, 983, 987], "A": [35, 35, 38, 38, 50, 50, 55, 55, 63, 63, 77, 77, 78, 78, 78, 78, 89, 89, 102, 102, 125, 125, 159, 159, 166, 166, 167, 167, 169, 169, 193, 193, 207, 207, 220, 220, 222, 222, 228, 228, 278, 278, 292, 292, 293, 293, 294, 294, 314, 314, 317, 317, 404, 404, 414, 414, 417, 417, 454, 454, 466, 466, 490, 490, 499, 499, 500, 500, 597, 597, 598, 598, 600, 600, 653, 653, 735, 735, 742, 742, 747, 747, 941, 941, 952, 952, 970, 970, 977, 977], "R": [45, 46, 47, 47, 55, 56, 57, 57, 60, 63, 64, 65, 69, 74, 76, 77, 82, 82, 97, 108, 110, 124, 130, 135, 167, 169, 170, 172, 181, 186, 189, 192, 200, 201, 201, 205, 211, 217, 225, 230, 273, 273, 291, 292, 306, 308, 327, 330, 342, 342, 343, 344, 374, 374, 378, 378, 435, 437, 443, 443, 462, 462, 485, 486, 503, 503, 546, 546, 548, 548, 568, 568, 642, 644, 688, 689, 690, 691, 728, 735, 751, 755, 937, 945, 951, 961, 976, 976, 984, 987]}, "dispersion_cm-1": {"(ζ, 0, 0)": {"ζ = 0": [0, 0, 0, 10, 10, 42, 43, 52, 52, 53, 66, 67, 72, 73, 73, 76, 82, 88, 98, 98, 120, 121, 123, 133, 138, 146, 168, 168, 177, 178, 179, 189, 191, 199, 236, 236, 242, 244, 245, 252, 277, 277, 282, 283, 302, 302, 303, 304, 342, 344, 351, 354, 391, 394, 406, 406, 407, 410, 426, 426, 500, 501, 501, 503, 506, 506, 506, 509, 523, 524, 578, 578, 578, 649, 649, 667, 720, 720, 722, 723, 735, 752, 931, 931, 946, 959, 965, 1010, 1016, 1026], "ζ = 1/6*": [-12, 28, 31, 40, 42, 45, 46, 54, 57, 57, 67, 68, 71, 72, 74, 75, 79, 85, 98, 101, 118, 119, 124, 133, 138, 148, 168, 170, 177, 179, 183, 188, 194, 200, 226, 228, 235, 237, 238, 246, 272, 277, 282, 289, 307, 309, 311, 314, 336, 338, 350, 354, 385, 387, 392, 395, 415, 418, 437, 438, 483, 483, 495, 497, 503, 504, 521, 522, 536, 537, 576, 576, 606, 648, 653, 672, 707, 715, 720, 735, 737, 754, 932, 933, 946, 961, 966, 1000, 1011, 1015], "ζ = 1/4*": [-10, 39, 42, 47, 48, 48, 50, 57, 62, 62, 66, 68, 69, 69, 71, 72, 83, 88, 98, 104, 118, 122, 125, 134, 140, 151, 168, 172, 177, 181, 185, 187, 196, 202, 216, 220, 227, 232, 233, 244, 270, 274, 287, 294, 306, 308, 318, 322, 335, 338, 348, 352, 378, 379, 386, 389, 421, 424, 442, 444, 473, 474, 491, 493, 503, 504, 529, 529, 543, 544, 574, 574, 623, 647, 660, 677, 701, 708, 720, 739, 741, 756, 933, 935, 946, 964, 968, 990, 1005, 1005], "ζ = 1/2": [35, 42, 48, 54, 55, 55, 56, 58, 58, 62, 63, 64, 66, 69, 77, 80, 87, 90, 92, 108, 114, 126, 127, 136, 164, 165, 175, 177, 179, 185, 188, 193, 193, 196, 204, 206, 214, 220, 220, 234, 272, 275, 290, 293, 306, 308, 326, 331, 340, 341, 344, 345, 372, 376, 376, 379, 435, 437, 442, 444, 461, 463, 485, 487, 502, 504, 545, 546, 547, 548, 568, 568, 639, 647, 687, 688, 691, 693, 720, 743, 749, 757, 937, 939, 951, 966, 975, 977, 983, 987]}, "(ζ, ζ, 0)": {"ζ = 0": [0, 0, 0, 10, 10, 42, 43, 52, 52, 53, 66, 67, 72, 73, 73, 76, 82, 88, 98, 98, 120, 121, 123, 133, 138, 146, 168, 168, 177, 178, 179, 189, 191, 199, 236, 236, 242, 244, 245, 252, 277, 277, 282, 283, 302, 302, 303, 304, 342, 344, 351, 354, 391, 394, 406, 406, 407, 410, 426, 426, 500, 501, 501, 503, 506, 506, 506, 509, 523, 524, 578, 578, 578, 649, 649, 667, 720, 720, 722, 723, 735, 752, 931, 931, 946, 959, 965, 1010, 1016, 1026], "ζ = 1/8*": [-13, 23, 27, 42, 46, 47, 49, 56, 56, 60, 66, 67, 71, 74, 74, 74, 81, 85, 99, 100, 119, 119, 122, 134, 138, 148, 168, 170, 178, 180, 182, 187, 196, 199, 224, 229, 233, 235, 240, 245, 271, 274, 286, 293, 304, 306, 312, 314, 335, 338, 350, 354, 383, 385, 395, 397, 412, 415, 439, 441, 483, 484, 496, 499, 502, 503, 514, 515, 542, 543, 580, 580, 605, 647, 653, 667, 705, 716, 722, 735, 739, 754, 933, 933, 946, 961, 967, 999, 1010, 1014], "ζ = 1/4*": [15, 34, 39, 40, 52, 54, 56, 59, 60, 62, 68, 68, 72, 74, 77, 79, 83, 97, 102, 107, 119, 123, 135, 141, 147, 153, 167, 171, 178, 183, 185, 187, 198, 205, 208, 217, 220, 226, 233, 237, 268, 271, 298, 300, 301, 306, 306, 309, 332, 335, 352, 356, 366, 371, 391, 392, 422, 425, 453, 455, 470, 471, 490, 493, 498, 499, 514, 515, 564, 564, 585, 586, 625, 640, 659, 660, 704, 717, 728, 742, 745, 758, 935, 938, 946, 964, 972, 978, 992, 997], "ζ = 1/2": [34, 35, 35, 38, 38, 46, 55, 55, 56, 68, 76, 78, 79, 79, 81, 81, 85, 91, 109, 109, 119, 129, 158, 158, 161, 162, 171, 171, 171, 173, 186, 196, 200, 200, 215, 218, 224, 224, 230, 236, 274, 282, 290, 292, 292, 295, 295, 296, 313, 313, 317, 317, 403, 405, 413, 413, 418, 418, 452, 456, 464, 467, 490, 490, 499, 499, 500, 500, 596, 598, 598, 598, 600, 600, 652, 653, 735, 735, 742, 742, 742, 752, 937, 946, 952, 952, 968, 971, 977, 977]}, "(0, 0, ζ)": {"ζ = 0": [0, 0, 0, 10, 10, 42, 42, 52, 52, 53, 53, 67, 72, 73, 73, 82, 88, 98, 98, 110, 120, 120, 121, 133, 138, 146, 168, 168, 178, 178, 178, 189, 191, 199, 236, 236, 242, 242, 244, 252, 277, 277, 282, 282, 302, 302, 303, 304, 342, 344, 352, 354, 392, 394, 406, 406, 407, 407, 426, 426, 500, 501, 501, 503, 506, 506, 506, 506, 523, 524, 578, 578, 578, 578, 649, 649, 720, 720, 723, 723, 734, 735, 931, 931, 959, 959, 1010, 1016, 1017, 1026], "ζ = 1/4*": [-5, -5, 12, 12, 23, 43, 43, 50, 50, 54, 54, 61, 72, 73, 73, 76, 97, 99, 99, 109, 119, 119, 122, 131, 139, 145, 169, 169, 177, 177, 180, 188, 192, 198, 236, 236, 242, 242, 245, 251, 277, 277, 281, 281, 302, 302, 303, 304, 342, 344, 352, 354, 392, 394, 406, 406, 407, 407, 426, 426, 500, 501, 502, 503, 506, 506, 506, 506, 523, 524, 578, 578, 578, 578, 649, 649, 720, 720, 723, 723, 734, 735, 932, 932, 959, 959, 1010, 1014, 1020, 1026], "ζ = 1/2": [-7, -7, 13, 13, 45, 45, 45, 45, 48, 48, 54, 54, 72, 72, 74, 74, 100, 100, 104, 104, 117, 117, 126, 126, 142, 142, 170, 170, 176, 176, 184, 184, 195, 195, 237, 237, 241, 241, 248, 248, 278, 278, 281, 281, 302, 302, 303, 303, 343, 343, 353, 353, 393, 393, 406, 406, 407, 407, 426, 426, 501, 501, 502, 502, 506, 506, 506, 506, 524, 524, 578, 578, 578, 578, 649, 649, 720, 720, 723, 723, 735, 735, 932, 932, 959, 959, 1012, 1012, 1024, 1024]}}, "density_of_states": {"bin_width_cm-1": 100, "percent_of_modes": [21, 16, 12, 12, 10, 8, 5, 6, 0, 8, 1], "percent_imaginary": 0.1}, "mean_frequency_cm-1": null, "zero_point_energy_meV_per_atom": null, "vibrational_entropy_J_per_K_mol_atoms": null, "isochoric_heat_capacity_J_per_K_mol_atoms": null}, "ground_state": {"method": "r²SCAN+U", "program": "our DFT code", "energy_above_hull_meV_per_atom": 0, "magnetic_order": "antiferromagnetic", "kind_of_order_is_decided_in_this_method": false}, "notes_on_the_results": {"notes": ["It isn't settled whether any mode is imaginary. The lowest calculated mode is 7i cm⁻¹ at Z. That mode's stiffness is within the calculation's noise of zero. It has 44% of its kinetic energy on V, 32% on O and 24% on Rb, and moves the atoms mostly perpendicular to c.", "The optical frequencies at Γ are without the shift of the longitudinal modes, which takes none above the highest.", "The sums over the modes don't count as values, since they need every mode to be real, which is in doubt. With every imaginary mode taken as a real one of the same size, the sums over the zone give a mean frequency of 365 cm⁻¹, a zero-point energy of 68.0 meV per atom, and at 298 K an entropy of 23.9 and a heat capacity of 18.7 J/(K·mol of atoms). The lowest gap in the spectrum runs from 252 to 265 cm⁻¹.", "The forces are those of its calculated antiferromagnetic order at 0 K.", "The remaining notes are on the crystal's structure and ground state.", "The magnetic order is undecided, since the lowest states are too close to rank with confidence."]}, "run_times": {"this_property": ["Our DFT code, r²SCAN+U single point, 108 runs (spin-polarised): from 34 s (60 atoms, 32 k-points) to 3.9 min (120 atoms, 16 k-points) on 16 vCPUs, summing to 4.3 h.", "Our DFT code, PBEsol+U single point, 3 runs (60 atoms, spin-polarised): from 12 s (18 k-points) to 36 s (75 k-points) on 16 vCPUs (AMD EPYC), summing to 63 s.", "Our DFT code, PBEsol+U search for the lowest filling of the orbitals (60 atoms, 4 k-points, spin-polarised, light settings): 30 s on 4 vCPUs (AMD EPYC).", "Our DFT code, PBEsol+U relaxation (60 atoms, 18 k-points, spin-polarised, 5 steps): 23 s on 16 vCPUs (AMD EPYC).", "Our DFT code, PBEsol+U single point with band energies, 3 runs (60 atoms, 75 k-points, spin-polarised): from 37 s (bands at 10 k-points) to 1.7 min (bands at 18 k-points) on 16 vCPUs, summing to 3.0 min.", "Our DFT code, PBEsol+U DFPT permittivity and Born charges with their ground state (60 atoms, 16 k-points, further k-points of its own for the field's response, spin-polarised): 1.9 min on 16 vCPUs (AMD EPYC).", "phonopy, phonon spectrum and thermal properties from given force constants (30 atoms): 5 s on 4 vCPUs (AMD EPYC).", "phonopy, phonon density of states from given force constants (30 atoms): 2 s on 4 vCPUs (Intel Xeon).", "phonopy, phonon dispersion from given force constants (30 atoms): 2 s on 4 vCPUs (AMD EPYC).", "Together these used 71 vCPU-hours."]}}